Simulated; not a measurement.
{"formula": "BaSr2CaSb2O", "space_group": "I4mm", "property": "relaxed structure and formation energy", "method": {"name": "r²SCAN+rVV10", "program": "dft"}, "notes": ["A learned potential took the relaxation's first steps, and DFT finished it. No distortion of lower symmetry was looked for, except any that an order of spins or orbitals brings, so the crystal may be unstable against one.", "The values with spin–orbit coupling rest on a further run, with no atom moved. All the others leave it out.", "The hull is built from a list of measured and predicted phases of these elements, in the same method. Most of those were relaxed by a learned potential and then loosely by DFT, which in a few left the potential's cell as it was.", "A label such as Sb1 counts that element's sites, in the structure's order.", "Our list of phases has no other structure of this formula, so none was compared.", "The gap in r²SCAN+rVV10 is typically 20 to 30% too narrow, by our tests.", "With spin–orbit coupling a gap in r²SCAN+rVV10 is usually too narrow, so it needn't be nearer the real one than the gap without."], "values": {"formation_energy_eV_per_atom": -1.824, "energy_above_hull_meV_per_atom": 80, "cohesive_energy_eV_per_atom": 4.22, "band_gap_eV": 1.2, "gap_is_direct": true, "least_direct_gap_eV": 1.2, "density_g_per_cm3": 4.72, "volume_Å3_per_atom": 30.8, "magnetic_order": "none", "formation_energy_with_spin_orbit_eV_per_atom": -1.825, "band_gap_with_spin_orbit_eV": 1.02, "least_direct_gap_with_spin_orbit_eV": 1.02, "dimensions_of_bonding": 3, "is_polar": true, "nearest_neighbours_Å": {"Ca–O": 2.32, "Sr–O": 2.51, "Ba–Sb": 3.29, "Sr–Sb": 3.37}, "neighbours": {"Ba": "5 Sb (1 at 3.29 and 4 at 3.58 Å) and 1 O at 3.58 Å", "Sr": "2 O at 2.51 Å (162° apart), 4 Sb (2 at 3.37 and 2 at 3.49 Å) and 4 Sr at 3.51 Å", "Ca": "1 O at 2.32 Å and 5 Sb (4 at 3.53 and 1 at 3.61 Å)", "Sb1": "4 Sr at 3.49 Å, 4 Ba at 3.58 Å and 1 Ca at 3.61 Å", "Sb2": "1 Ba at 3.29 Å, 4 Sr at 3.37 Å and 4 Ca at 3.53 Å", "O": "1 Ca at 2.32 Å, 4 Sr at 2.51 Å and 1 Ba at 3.58 Å"}, "shortest_distances_of_other_pairs_Å": {"Sr–Ca": 3.67}, "lowest_mixture_of_other_formulas": [{"formula": "Ba2Sr2Sb2O", "space_group": "I4/mmm", "share_of_atoms": 0.5, "formation_energy_eV_per_atom": -1.883, "structure_is_from": "OQMD"}, {"formula": "Sr2Ca2Sb2O", "space_group": "I4/mmm", "share_of_atoms": 0.5, "formation_energy_eV_per_atom": -1.924, "structure_is_from": "OQMD"}], "energy_above_that_mixture_meV_per_atom": 80}, "structure": {"cell": {"a": 4.958, "c": 17.539}, "sites": [["Ba", "2a", 0, 0, 0], ["Sr", "4b", 0, 0.5, 0.182], ["Ca", "2a", 0, 0, 0.336], ["Sb", "2a", 0, 0, 0.5421], ["Sb", "2a", 0, 0, 0.8123], ["O", "2a", 0, 0, 0.2039]], "relaxed_in": "r²SCAN+rVV10", "before_relaxation": {"source": "a calculated one from the Open Quantum Materials Database", "space_group": "I4mm", "cell": {"a": 4.985, "c": 17.655}, "sites": [["Ba", "2a", 0, 0, 0], ["Sr", "4b", 0, 0.5, 0.1828], ["Ca", "2a", 0, 0, 0.3363], ["Sb", "2a", 0, 0, 0.5424], ["Sb", "2a", 0, 0, 0.813], ["O", "2a", 0, 0, 0.2055]]}}, "notes_on_the_results": {"notes": ["The formation energy is relative to bcc Ba, fcc Sr (ferromagnetic in r²SCAN+rVV10, unlike the real metal; the moments lower that metal by about 8 meV per Sr atom), fcc Ca, rhombohedral Sb and O₂ molecules.", "No moments survive from a start with parallel spins.", "The band gap is direct, at the zone-boundary point k = (0, 0, 1). Here k is in the reciprocal axes of the conventional cell."], "on_the_method": {"known_error": "On compounds with a large volume per atom in our tests, it missed measured formation enthalpies by 0.06 eV per atom and volumes by 1.7% on average. Its competing phases and elements may have used any of our builds. Put on one zero, their energies agreed within 0.13 meV per atom in nine of ten, but about one magnetic run in fifty ended in another state."}}, "run_times": {"relaxation_and_ground_state": ["The learned potential PET-MAD, first guess at the structure, which DFT may not use (7 atoms): 12 s on 4 vCPUs (AMD EPYC).", "r²SCAN+rVV10 single point, 3 runs (7 atoms): from 8 s (32 k-points) to 12 s (75 k-points, spin-polarised) on 4 vCPUs, summing to 29 s.", "r²SCAN+rVV10 relaxation (7 atoms, 75 k-points, 6 steps): 18 s on 4 vCPUs (Intel Xeon).", "r²SCAN+rVV10 single point with band energies, 4 runs (7 atoms, 75 k-points): from 6 s (bands at 11 k-points) to 25 s (bands at 50 k-points) on 4 vCPUs, summing to 50 s.", "r²SCAN+rVV10+SOC single point with band energies (7 atoms, 32 k-points, bands at 8 k-points): 14 s on 4 vCPUs (AMD EPYC).", "r²SCAN+rVV10+SOC single point with band energies (7 atoms, 32 k-points, with a search for the band edges over many further k-points): 9 s on 16 vCPUs (AMD EPYC).", "Together these used 11 vCPU-minutes."]}}